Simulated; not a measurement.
{"formula": "Ba8SrB6N12", "space_group": "Pm-3m", "property": "Seebeck coefficient against doping and temperature", "of": {"carriers": "holes"}, "method": {"name": "Boltzmann equation at a constant relaxation time, on HSE06's bands with spin–orbit coupling, as our own script fitted them to its levels and r²SCAN's", "program": "The DFT code and BoltzTraP2 26.3.1", "known_error": "In our only tests with gaps over 1 eV in r²SCAN, on three oxides and TiCoSb, whose gaps reach 2.2 eV, it fell short of all 14 measured coefficients, typically by a third."}, "notes": ["But for a few atoms, the crystal's cell is nearly 2 copies of a smaller one. The smaller cell's bands and phonon branches are folded into this one's zone, so a gap may be direct, or a state or mode lie at Γ, only by that folding.", "BoltzTraP2 interpolated the bands from 31 k-points that symmetry leaves distinct, and misses further points near the edges by about 5 meV.", "Each mass is that of one parabolic band with as many holes and the same conductivity or Seebeck coefficient.", "While one sign of carrier conducts, the coefficient depends on how the relaxation time changes with energy, and not on its length. The second set of values has scattering in proportion to the density of states, which in doped crystals missed measurements by more, nearly always falling short, and sometimes had the wrong sign.", "Doping only moves the Fermi level in the static crystal's bands, which is crude at 10²¹ per cm³. Phonon drag and polarons are left out, and whether the crystal can be so doped or so heated isn't calculated.", "The remaining notes are on the crystal's structure and ground state.", "The gap in r²SCAN is typically 20 to 30% too narrow, by our tests."], "caution": "Some of these results are doubtful; see the notes after them.", "values": {"net_doping_per_cm3": [1e+18, 1e+19, 1e+20, 1e+21], "seebeck_coefficient_microvolt_per_K": {"300 K": [614, 417, 234, 102], "600 K": [734, 536, 340, 162], "900 K": [784, 585, 388, 196]}, "seebeck_coefficient_with_scattering_by_density_of_states_microvolt_per_K": {"300 K": [517, 322, 146, 40], "600 K": [639, 441, 249, 93], "900 K": [707, 509, 313, 136]}, "conductivity_over_relaxation_time_1e18_per_ohm_m_s": {"300 K": [0.023, 0.23, 2.2, 20], "600 K": [0.02, 0.2, 1.9, 18], "900 K": [0.016, 0.16, 1.6, 15]}, "fermi_level_below_the_valence_band_top_eV": {"300 K": [-0.11, -0.05, 0.02, 0.12], "600 K": [-0.3, -0.18, -0.05, 0.09], "900 K": [-0.51, -0.33, -0.15, 0.05]}, "conductivity_mass_in_electron_masses": {"300 K": [1.2, 1.2, 1.3, 1.4], "600 K": [1.4, 1.4, 1.5, 1.6], "900 K": [1.7, 1.7, 1.7, 1.9]}, "seebeck_mass_in_electron_masses": {"300 K": [2.5, 2.6, 2.8, 3.7], "600 K": [3.2, 3.2, 3.3, 3.4], "900 K": [3.2, 3.2, 3.2, 3.1]}, "highest_power_factor_over_relaxation_time_1e10_W_per_m_K2_s": {"300 K": 21, "600 K": 47, "900 K": 58}, "doping_at_that_power_factor_per_cm3": {"300 K": 1e+21, "600 K": 1e+21, "900 K": 1e+21}, "seebeck_coefficient_at_that_power_factor_microvolt_per_K": {"300 K": 102, "600 K": 162, "900 K": 196}, "gap_of_these_bands_eV": 3.15}, "structure": {"cell": {"a": 7.973}, "sites": [["Ba", "8g", 0.2619, 0.2619, 0.2619], ["Sr", "1a", 0, 0, 0], ["B", "3c", 0, 0.5, 0.5], ["B", "3d", 0.5, 0, 0], ["N", "6e", 0.3306, 0, 0], ["N", "6f", 0.1681, 0.5, 0.5]], "relaxed_in": "r²SCAN", "starting_structure": "a calculated one from the Materials Project"}, "ground_state": {"method": "r²SCAN", "program": "dft", "energy_above_hull_meV_per_atom": 0, "magnetic_order": "none"}, "notes_on_the_results": {"notes": ["The bands are r²SCAN's, corrected by a fit to HSE06's own levels at 34 k-points. Near the edges the fit misses a point that is left out of it by about 6 meV, on average.", "The bands have a gap of 3.15 eV, against a gap of 2.55 eV in r²SCAN with spin–orbit coupling.", "Within 0.3 eV of their top, the valence bands have maxima at Γ (one valley, shared by 2 bands), at Γ (one valley, shared by 2 bands, 0.05 eV lower), at Γ (one valley, 0.11 eV lower), at M (3 valleys, 0.20 eV lower) and further off at other points. Valleys with a barrier of under 15 meV between them count as one.", "The highest power factor is sought among the dopings of 10¹⁷ to 10²¹ per cm³ that give the coefficient the carriers' own sign, and leave the Fermi level within 0.5 eV of the gap. At 300, 600 and 900 K it is still rising at one of those limits."]}, "run_times": {"this_property": ["r²SCAN+SOC single point with band energies, 5 runs (27 atoms, 3×3×3 k-mesh): from 11 s (bands at 4 k-points) to 45 s (bands at 46 k-points) on 16 vCPUs, summing to 1.9 min.", "Gaussian-process model of a hybrid's correction to the bands, 3 runs: 1 s each on 4 vCPUs (AMD EPYC), summing to 3 s.", "HSE06+SOC single point with band energies, 5 runs (27 atoms, 3×3×3 k-mesh, bands at 6 k-points, light settings): 2.4 to 3.0 min each on 16 vCPUs, summing to 13 min.", "BoltzTraP2, band interpolation and Boltzmann transport (27 atoms, 18 bands, 31 irreducible k-points): 5 s on 4 vCPUs (AMD EPYC).", "BoltzTraP2, band interpolation and search for valleys (27 atoms, 18 bands, 31 irreducible k-points): 3 s on 4 vCPUs (AMD EPYC).", "Together these used 4.0 vCPU-hours."]}}